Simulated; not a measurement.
{"step": "AlBr2I* → AlBrI* + Br*", "face": "D0₂₃-ZrAl₃(110)", "about": "Part of a network of reactions for the thermal atomic layer deposition of ZrAl3 on itself. The slab was cut from the crystal at rev-vdW-DF2's lattice (a = 4.007, c = 17.296 Å), and is 8.6 Å thick, with its lowest 57% of atoms held and Al outermost. In rev-vdW-DF2 it had the lowest surface energy of 26 endings of 5 low-index faces that aren't polar, each in its smallest cell, at chemical potentials midway between those of the film's equilibria with its two neighbouring solids. In rev-vdW-DF2's tests of this slab with Cl, CO and an adatom, a finer k-mesh than the energies' moved an energy of adsorption by up to 0.03 eV (1.9%), a wider cell (where the site was the same) by 0.01 eV (0.7%), and more held layers by 0.05 eV (3.6%), where the percentages are of those energies' mean size. The film is taken to be this form of the crystal, though it may grow in another, or be amorphous.", "method": "Plane-wave PAW DFT in our DFT code. rev-vdW-DF2 made the structures and vibrations, from starts that learned potentials proposed, and r²SCAN+rVV10, optB88-vdW and RPBE are single points on those structures. optB88-vdW is close kin to rev-vdW-DF2, so their agreement shows little, and RPBE has no dispersion, so it binds large fragments too weakly. A star marks what is adsorbed. Each fragment is alone in its cell on a clean face, where a film that grows is crowded and rough. Energies are electronic, with no zero-point energy unless they say so. The slab is Al66Zr18, with its lowest 48 atoms held, in a cell of 1.47 nm² by 25 Å, with a dipole correction. Its k-mesh is 2×2 shifted for structures and 3×3 shifted for energies, which are extrapolated from a Gaussian smearing of 0.2 eV. Each energy had a search for lower electronic states. rev-vdW-DF2's also tested for a magnet, and the other methods have spin only where it found one. Wavenumbers are with the slab held still, so by the reduced mass the stretch of a bond to one of its atoms is too low, by up to about half where that atom is much the lighter. Reactants and products are each at their lowest found, and apart, from runs that aren't among those timed here. Free molecules and solids were relaxed in rev-vdW-DF2 too, in cells and meshes of their own, and each method has one cutoff for them and the slab. Atoms count as bonded within 1.22 times the sum of their covalent radii plus 0.1 Å, and hollows of different stacking aren't told apart.", "search": "The learned potential PET-MAD began 18 scans and 40 guesses with the bonds half made, and refined the lowest, which it also tried at 24 other places. Another learned potential climbed from 32 copies of the lowest tops. DFT tried 2 of the lowest paths, and a lower one may exist. Moves between sites and conformers are taken to be faster than the step. One calculator jumped between all these structures, which is the likely cause of any warning on its trajectory's energy.", "known_errors": ["Against 15 barriers of small molecules on Ru, Rh, Ir and NiAl, derived from measurements (three are those of functionals that match molecular beams, one of them RPBE), the mean absolute error was 0.41 eV (46% of the mean size) in rev-vdW-DF2, 0.50 (55%) in r²SCAN+rVV10, 0.35 (39%) in optB88-vdW and 0.16 (18%) in RPBE. On average rev-vdW-DF2 put the 7 from the gas 0.56 eV (77%) too low, the 5 splittings on the surface 0.29 eV (31%) too low and the 3 recombinations 0.28 eV (22%) too high. In rev-vdW-DF2, 29 differences between them of over 0.2 eV (0.87 on average) were 58% off, and 86% had the right sign. So rev-vdW-DF2 missed our pass mark (0.2 eV and 25%, with differences under 50% off and 85% right in sign). RPBE met it. Trends between faces are barely tested. No measured case had a halogen, a precursor or a large ligand, or was on Mo or a silicide.", "In all 26 whole reactions that were checked against tabulated enthalpies (of metal halides, carbonyls and RuO₄), all four methods put the way from the gaseous precursor to the film too far uphill, by a mean 1.6 to 1.9 eV a molecule (47% to 57% of the mean size). Their spread doesn't show this error, and how it's shared among the steps is unknown.", "A random 162 steps were searched again on PET-MAD alone, about three times as hard and from another seed. In rev-vdW-DF2 its top was over 0.1 eV lower (about 14% of a typical barrier) in 24, and that much higher in 11. Only 10 of the lower ones were converged saddles that lead to the products, and those were at most 0.5 eV lower.", "As a test of the program alone, VASP made r²SCAN+rVV10 single points on the same structures for 1099 steps of smaller fragments without spin. Its barriers differed from our DFT code's by a mean 0.004 eV (0.6% of their mean size), and by at most 0.03."], "outcome": "The top is a saddle that was converged on DFT's forces, with a negative curvature along its mode. DFT relaxations from its two sides gave the structures before and after it. Those could stop at 0.05 eV/Å, so either may be a shelf and no true minimum.", "top_above_the_reactants_eV": {"rev-vdW-DF2": 0.02, "r²SCAN+rVV10": 0.04, "optB88-vdW": 0.02, "RPBE": 0.02, "range": "0.02 eV, of values near zero (0.02 eV without RPBE)"}, "top_above_the_free_molecule_eV": {"rev-vdW-DF2": -2.46, "r²SCAN+rVV10": -2.53, "optB88-vdW": -2.41, "RPBE": -1.49, "range": "1.04 eV, 47% of their mean size (0.12 eV without RPBE)", "signs": "agree"}, "reaction_energy_eV": {"rev-vdW-DF2": -0.12, "r²SCAN+rVV10": -0.11, "optB88-vdW": -0.12, "RPBE": -0.22, "range": "0.11 eV, 77% of their mean size (0.01 eV without RPBE)", "signs": "agree"}, "rates": {"about": "By transition-state theory, at kT/h over the highest in free energy of the top and the two sides, with no tunnelling, diffusion or count of equivalent paths. Where two fragments meet, a constant is per site, and is to be multiplied by both coverages. The adsorbate's atoms vibrate harmonically on a rigid slab, with imaginary modes and those under 50 cm⁻¹ raised to that, which understates the entropy of what is loosely bound.", "°C": [200, 300, 400], "forward": {"rev-vdW-DF2_zero_point_change_to_the_top_eV": -0.01, "rev-vdW-DF2_prefactor_over_the_top_at_300_°C_per_s": "2.6e+12", "log10_rate_constant_per_s": {"rev-vdW-DF2": [12.2, 12.3, 12.3], "r²SCAN+rVV10": [12.1, 12.1, 12.2], "optB88-vdW": [12.2, 12.3, 12.3], "RPBE": [12.3, 12.3, 12.3], "range": [0.2, 0.2, 0.1], "range_without_RPBE": [0.1, 0.2, 0.1]}}, "backward": {"rev-vdW-DF2_zero_point_change_to_the_top_eV": 0.0, "rev-vdW-DF2_prefactor_over_the_top_at_300_°C_per_s": "1.5e+12", "log10_rate_constant_per_s": {"rev-vdW-DF2": [10.7, 10.9, 11.1], "r²SCAN+rVV10": [10.7, 10.9, 11.1], "optB88-vdW": [10.7, 11.0, 11.1], "RPBE": [9.6, 10.1, 10.4], "range": [1.1, 0.9, 0.7], "range_without_RPBE": [0.0, 0.1, 0.0]}}, "from_the_gas": {"about": "Of an ideal gas that is trapped at every collision, and then either leaves or takes this step, on 15 sites a nm².", "collisions_per_site_and_s_at_10_Pa": [4600.0, 4100.0, 3800.0], "log10_chance_per_collision": {"rev-vdW-DF2": [0.0, 0.0, 0.0], "r²SCAN+rVV10": [0.0, 0.0, 0.0], "optB88-vdW": [0.0, 0.0, 0.0], "RPBE": [0.0, 0.0, 0.0], "range": [0.0, 0.0, 0.0], "range_without_RPBE": [0.0, 0.0, 0.0]}}}, "in_rev-vdW-DF2": {"apart": {"AlBr2I*": "Al to 3 Al and 1 Zr; Br to 1 Al (×2); I to 1 Al", "AlBrI*": "Al to 4 Al and 1 Zr; Br to 1 Al; I to 1 Al", "Br*": "Br to 2 Al"}, "along_the_path": {"before": {"eV_against_the_top_on_the_structures_mesh": -0.02, "parting_Al1–Br2_Å": 2.61, "bonded": "Al to 3 Al and 1 Zr; Br to 1 Al (×2); I to 1 Al"}, "top": {"eV_against_the_top_on_the_structures_mesh": 0.0, "parting_Al1–Br2_Å": 2.94, "bonded": "Al to 4 Al and 1 Zr; Br to 1 Al (×2); I to 1 Al"}, "after": {"eV_against_the_top_on_the_structures_mesh": -0.16, "parting_Al1–Br2_Å": 3.81, "bonded": "Al to 4 Al and 1 Zr; Br to 2 Al; Br to 1 Al; I to 1 Al"}}, "at_the_top": {"bonds_to_the_slab_Å": {"Al1–Zr(s)": [2.74], "Al1–Al(s)": [2.84, 2.96, 2.97, 3.11], "Br2–Al(s)": [2.47], "Br3–Al(s)": [2.73], "I4–Al(s)": [2.94]}, "own_bonds_Å": {"Al1–Br2": 2.94, "Al1–Br3": 2.42, "Al1–I4": 2.67}, "bader_charge_e": -1.34, "bader_charges_e": {"Al1": 0.91, "Br2": -0.76, "Br3": -0.8, "I4": -0.69}, "work_function_eV": {"clean": 4.21, "with_it": 4.49}, "d_band_centre_of_the_bonded_atoms_when_clean_eV": 1.24, "largest_move_of_a_slab_atom_Å": 0.12, "wavenumbers_cm-1": "43i 30 38 44 60 76 76 116 121 158 278 333", "structure_Å": "Al1 0.00 0.00 1.26; Br2 -0.09 -2.74 2.33; Br3 -2.01 0.60 2.48; I4 2.14 0.40 2.82; Zr(s) 0.16 0.03 -1.47; Al(s) 2.67 -0.42 0.05; Al(s) 0.72 -2.45 0.02; Al(s) -2.50 0.58 -0.21; Al(s) -0.40 2.64 -0.33"}}, "notes": ["No barrier was sought between the gas and its adsorbed state."], "run_times": ["a search for a fragment's poses with the learned potential PET-MAD (88 atoms): 364 s on 16 vCPUs (AMD EPYC).", "a search for a step's saddles with the learned potential PET-MAD (88 atoms): 559 s on 16 vCPUs (AMD EPYC).", "rev-vdW-DF2 search for a saddle and its ends in our DFT code, with the learned potential PET-MAD choosing the steps (88 atoms): 413 s on 16 vCPUs (Intel Xeon).", "rev-vdW-DF2 relaxation of a slab in our DFT code (84 atoms): 34 s on 16 vCPUs (Intel Xeon).", "rev-vdW-DF2 single point on a slab in our DFT code, with a search for lower electronic states, 3 runs (84 to 88 atoms): 63 to 355 s each on 16 vCPUs (AMD EPYC, Intel Xeon).", "r²SCAN+rVV10 single point on a slab in our DFT code, with a search for lower electronic states, 2 runs (84 to 88 atoms): 99 to 118 s each on 16 vCPUs (AMD EPYC).", "optB88-vdW single point on a slab in our DFT code, with a search for lower electronic states, 2 runs (84 to 88 atoms): 56 to 114 s each on 16 vCPUs (AMD EPYC, Intel Xeon).", "RPBE single point on a slab in our DFT code, with a search for lower electronic states, 2 runs (84 to 88 atoms): 31 to 41 s each on 16 vCPUs (AMD EPYC).", "searches for saddles and their ends with a learned potential, and not DFT (88 atoms): 22 s on one shared H100.", "rev-vdW-DF2 force constants of an adsorbate by finite differences in our DFT code (88 atoms): 264 s on 16 vCPUs (AMD EPYC)."]}